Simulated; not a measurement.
{"formula": "HgVCl3", "space_group": "P-1", "property": "relaxed structure and formation energy", "method": {"name": "r²SCAN+U+rVV10 (U = 1 eV on V)", "program": "our DFT code", "known_error": "On oxides and halides with a U in our tests, it missed measured formation enthalpies by 0.03 eV per atom and volumes by 2% on average. Its competing phases and elements may have used any of our builds. Put on one zero, their energies agreed within 0.13 meV per atom in nine of ten, but about one magnetic run in fifty ended in another state."}, "notes": ["A learned potential took the relaxation's first steps, and DFT finished it. No distortion of lower symmetry was looked for, except any that an order of spins or orbitals brings, so the crystal may be unstable against one.", "The values with spin–orbit coupling rest on a further run, with no atom moved and the spins started along c. All the others leave it out. In our tests on six compounds, our DFT code and VASP differed by 0.01 eV per atom on average in the coupling's effect on the formation energy.", "The hull is built from a list of measured and predicted phases of these elements, in the same method. Most of those were relaxed by a learned potential and then loosely by DFT, which in a few left the potential's cell as it was.", "The energies of the metals with a U, and of O₂, F₂ and Cl₂, each have a shift that is fitted to measured formation enthalpies.", "The states at the Fermi level are averaged over about 0.1 eV.", "A label such as Cl1 counts that element's sites, in the structure's order.", "The formation energy is relative to solid Hg, V's fitted energy and Cl₂'s fitted energy.", "Our list of phases has no other structure of this formula, so none was compared.", "r²SCAN+U+rVV10 can choose the wrong magnetic order, or give one to a crystal that really has none.", "With a U, an order of the d orbitals can distort a crystal far more than it really does."], "caution": "Some of these results are doubtful; see the notes after them.", "values": {"formation_energy_eV_per_atom": -1.157, "energy_above_hull_meV_per_atom": 89, "band_gap_eV": 0.0, "states_at_fermi_level_per_eV_per_atom": 0.4, "unenhanced_sommerfeld_coefficient_mJ_per_K2_per_mol_of_atoms": 0.94, "density_g_per_cm3": 4.54, "volume_Å3_per_atom": 26.19, "magnetic_order": "ferromagnetic", "kind_of_order_is_decided_in_this_method": false, "net_moment_μB_per_formula_unit": 2.3, "formation_energy_with_spin_orbit_eV_per_atom": -1.147, "band_gap_with_spin_orbit_eV": 0.0, "states_at_fermi_level_with_spin_orbit_per_eV_per_atom": 0.4, "dimensions_of_bonding": 2, "is_polar": false, "nearest_neighbours_Å": {"V–Cl": 2.38, "Hg–Hg": 2.86}, "neighbours": {"Hg": "2 Hg at 2.86 and 2.90 Å (180° apart)", "V": "6 Cl at 2.38 to 2.44 Å [VCl₆ octahedron, angles 84 to 93°]", "Cl1": "2 V at 2.38 and 2.44 Å (92° apart)", "Cl2": "2 V at 2.38 and 2.42 Å (87° apart)", "Cl3": "2 V at 2.38 and 2.43 Å (96° apart)"}, "shortest_distances_of_other_pairs_Å": {"V–V": 3.31}, "lowest_mixture_of_other_formulas": [{"formula": "VCl2", "space_group": "P-3m1", "share_of_atoms": 0.6, "formation_energy_eV_per_atom": -1.623, "structure_is_from": "the Materials Project"}, {"formula": "HgCl", "space_group": "I4/mmm", "share_of_atoms": 0.4, "formation_energy_eV_per_atom": -0.682, "structure_is_from": "the Materials Project"}], "energy_above_that_mixture_meV_per_atom": 89}, "structure": {"cell": {"a": 5.76, "b": 6.039, "c": 8.765, "alpha": 80.81, "beta": 75.48, "gamma": 62.71}, "sites": [["Hg", "2i", 0.2479, 0.0002, 0.0002], ["V", "2i", 0.3382, 0.3341, 0.4994], ["Cl", "2i", 0.0587, 0.663, 0.3348], ["Cl", "2i", 0.2925, 0.6272, 0.6759], ["Cl", "2i", 0.3797, 0.0178, 0.3496]], "relaxed_in": "r²SCAN+U+rVV10 (U = 1 eV on V)", "before_relaxation": {"source": "a calculated one from the Alexandria database", "space_group": "R-3", "cell": {"a": 6.042, "c": 28.943}, "sites": [["Hg", "6c", 0, 0, 0.1658], ["V", "6c", 0, 0, 0.3334], ["Cl", "18f", 0.0002, 0.3547, 0.9526]]}}, "notes_on_the_results": {"notes": ["The crystal's relaxation moved far from the starting structure.", "The crystal's relaxation began in space group R-3 with 10 atoms in the primitive cell, and didn't keep that symmetry.", "Through its 6 Cl, V shares edges with 3 V. That count leaves out Hg.", "The strongest bonds, judged by their lengths, form layers and chains, and the shortest contact between those is Hg–Cl at 3.26 Å.", "The magnetic order is undecided, since the lowest states are too close to rank with confidence.", "Occupations of the d shells' natural orbitals, out of 1 for each spin, with U = 1 eV on V: V, majority 0.99 × 2, 0.42, 0.28, 0.22 and minority 0.21, 0.19, 0.07, 0.06, 0.05.", "The electrons with a U may settle in several states, and this is the lowest that a search found in this cell. The orbitals with a U have less symmetry than the starting structure, and the atoms were free to follow.", "The crystal comes out as a metal with its U, which suits insulators: a U favours moments, and an order of charges or orbitals that would open a gap can be missed."]}, "run_times": {"relaxation_and_ground_state": ["The learned potential PET-OMat, first guess at the structure, which DFT may not use (10 atoms): 13 s on 4 vCPUs (AMD EPYC).", "Our DFT code, r²SCAN+U+rVV10 single point (10 atoms, 32 k-points, spin-polarised): 68 s on 4 vCPUs (Intel Xeon).", "Our DFT code, r²SCAN+U+rVV10 search for the lowest filling of the orbitals, 3 runs (10 atoms, spin-polarised, light settings): from 81 s to 6.7 min (both of those: 12 k-points) on 4 vCPUs (Intel Xeon), summing to 14 min.", "Our DFT code, r²SCAN+U+rVV10 single point, 8 runs (10 atoms): from 21 s (75 k-points, light settings) to 97 s (32 k-points, spin-polarised) on 4 vCPUs (Intel Xeon), summing to 7.1 min.", "Our DFT code, r²SCAN+U+rVV10 single point, 30 runs (spin-polarised): from 9 s (10 atoms, 80 k-points, light settings) to 65 s (40 atoms, 3×3×3 k-mesh, light settings) on 16 vCPUs, summing to 14 min.", "Our DFT code, r²SCAN+U+rVV10 relaxation, 11 runs (spin-polarised): from 38 s (10 atoms, 168 k-points, 2 steps) to 9.9 min (10 atoms, 168 k-points, 29 steps) on 16 vCPUs (Intel Xeon), summing to 33 min.", "Our DFT code, r²SCAN+U+rVV10 single point with band energies (10 atoms, 432 k-points, bands at 511 k-points, spin-polarised): 65 s on 16 vCPUs (Intel Xeon).", "Our DFT code, r²SCAN+U+rVV10 single point with density of states (10 atoms, 75 k-points, 600-point k-mesh for the density of states, spin-polarised): 27 s on 16 vCPUs (Intel Xeon).", "Our DFT code, r²SCAN+U+rVV10+SOC single point with density of states (10 atoms, 75 k-points, 600-point k-mesh for the density of states): 3.5 min on 16 vCPUs (Intel Xeon).", "Together these used 15 vCPU-hours."]}}